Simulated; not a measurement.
{"material": "amorphous Sb₃₂Se₆₈", "nominal_atomic_percent": {"Sb": 32.0, "Se": 68.0}, "how_its_cells_were_made": "A learned potential (a NEP) made 4 melts of about 100 atoms. Molecular dynamics on the forces of r²SCAN+rVV10, by our DFT code at Γ and a low cutoff, cooled them from 1200 to 300 K at 14 K/ps, under 0.3 GPa. The same functional and build, without spin, then relaxed each glass's atoms and volume at 0 K. The load was chosen to bring six trial glasses near their measured densities when a learned potential cooled them. So fast a quench leaves more disorder than a real glass has, and keeps some of its melt's bonds. The composition may really crystallise or unmix.", "cell": "Number 1 of 4. One cell's values scatter about the glass's.", "atoms_in_the_cell": {"Sb": 32, "Se": 68}, "structure": {"method": "A quench on DFT's forces, last relaxed in r²SCAN+rVV10 by our DFT code.", "cubic_cell_side_angstrom": 14.655, "positions_angstrom": {"Sb": [[9.84, 0.98, 12.06], [2.14, 13.65, 4.23], [11.05, 12.34, 7.34], [12.95, 14.45, 9.57], [3.39, 8.06, 6.62], [4.78, 13.73, 13.91], [9.11, 10.79, 3.83], [10.99, 8.67, 9.25], [14.07, 9.25, 6.49], [0.96, 6.95, 11.09], [4.14, 1.16, 7.56], [14.1, 13.92, 1.83], [10.34, 0.03, 3.01], [0.67, 9.19, 14.48], [2.68, 4.61, 6.43], [9.85, 11.47, 11.35], [4.17, 9.95, 10.77], [4.46, 3.12, 13.28], [8.29, 2.96, 0.21], [11.31, 5.01, 7.87], [11.7, 1.42, 6.33], [0.26, 4.26, 3.68], [3.96, 3.95, 2.42], [6.13, 0.15, 10.34], [10.43, 4.02, 3.51], [8.74, 8.46, 0.91], [5.44, 11.88, 3.4], [0.89, 13.12, 13.12], [5.73, 0.82, 4.06], [7.94, 7.62, 7.15], [5.94, 4.45, 8.75], [13.84, 2.08, 13.96]], "Se": [[4.28, 9.05, 1.88], [10.35, 6.91, 6.38], [1.0, 11.28, 6.4], [11.27, 9.38, 11.77], [2.56, 13.43, 9.7], [13.86, 11.32, 13.9], [9.75, 3.27, 5.9], [12.07, 12.76, 2.92], [5.46, 7.53, 3.23], [10.9, 10.38, 5.69], [14.08, 3.35, 10.09], [9.13, 4.63, 9.29], [0.53, 12.58, 10.54], [2.66, 10.14, 5.18], [3.3, 3.93, 8.9], [7.21, 13.68, 2.8], [8.29, 13.88, 9.09], [7.36, 2.13, 11.45], [2.35, 5.82, 3.45], [10.64, 3.48, 12.2], [3.28, 5.85, 11.68], [11.71, 3.55, 14.27], [5.92, 7.86, 13.05], [12.08, 2.03, 3.02], [0.2, 0.66, 3.91], [3.91, 6.91, 13.69], [6.39, 5.64, 6.44], [9.22, 6.8, 12.66], [8.83, 11.68, 13.75], [3.11, 11.78, 13.33], [7.12, 5.78, 12.8], [1.62, 9.42, 11.32], [2.53, 3.84, 0.25], [10.37, 10.41, 0.37], [3.65, 11.56, 8.8], [12.45, 6.63, 9.66], [6.43, 12.89, 12.07], [9.81, 14.32, 5.68], [6.5, 2.21, 7.58], [0.14, 4.02, 6.29], [14.25, 7.15, 13.3], [13.46, 9.0, 1.75], [3.48, 0.83, 12.45], [7.58, 11.82, 8.28], [5.83, 2.11, 0.61], [11.03, 1.58, 8.82], [5.28, 13.91, 6.09], [0.28, 1.42, 9.09], [3.72, 0.13, 2.5], [13.27, 6.18, 4.14], [12.83, 6.75, 1.88], [1.15, 12.07, 2.38], [4.87, 8.36, 8.76], [13.0, 10.38, 8.6], [9.19, 0.57, 14.53], [0.5, 3.48, 12.16], [13.3, 13.62, 6.97], [10.25, 6.51, 0.13], [12.69, 0.28, 12.56], [7.85, 10.26, 10.11], [6.84, 10.47, 5.09], [3.24, 2.25, 5.38], [5.92, 5.67, 1.9], [1.13, 7.66, 7.75], [8.39, 6.84, 9.6], [5.92, 10.61, 1.16], [9.57, 8.29, 3.36], [8.28, 2.79, 2.82]]}}, "density": {"method": "The volume that r²SCAN+rVV10 gave in our DFT code, after its own quench.", "known_error": "It wasn't checked against measurements of glasses with Sb or Te.", "g_per_cm3": 4.89}, "thermal_conductivity": {"method": "Calculated by the harmonic theory of Allen and Feldman, in r²SCAN+rVV10 without spin, by our plane-wave PAW DFT code. That relaxed the cell's atoms again at its volume, to 0.003 eV/Å, and found its force constants by perturbation theory, at 300 eV and Γ. They were interpolated to 4×4×4 wavevectors, with the long-ranged forces of the Born charges. A mode's diffusivity sums its couplings to the others by the heat flux, and we gave that sum's delta function a Gaussian's standard deviation of 0.32 meV, which is four spacings of the lower half of the modes. The modes have Bose–Einstein statistics, and the structure is frozen at every temperature. Anharmonicity, the long free paths of sound waves, any electrons' heat and a film's interfaces are left out.", "known_error": "It usually reads low, and it failed its check on changes. For about 35 chalcogenide glasses and films at room temperature, it gave a median of about 0.75 of the measured value, and 0.6 to 1.15 for eight in ten. Most bulk selenides read about 0.7, as did Ge₂Sb₂Te₅, the best-measured film, while one laboratory's films and two Te-rich glasses mostly read high. It followed the changes among bulk Ge–Ga–Se glasses, but among like tellurides it did worse than assuming none. Other temperatures are unchecked, and many such glasses soften or crystallise below 600 K. Those checks were on cells that learned potentials had cooled, and none has tested cells that DFT cooled.", "at_300_k_w_per_m_k": 0.138, "along_x_y_and_z_at_300_k_w_per_m_k": [0.139, 0.141, 0.134], "by_temperature_w_per_m_k": {"100 K": 0.125, "150 K": 0.132, "200 K": 0.136, "250 K": 0.137, "300 K": 0.138, "400 K": 0.139, "500 K": 0.139, "600 K": 0.14}}, "dielectric_response": {"method": "Perturbation theory in r²SCAN+rVV10 by our DFT code, on one shifted k-point, with the ions' part from the harmonic modes at Γ. One soft mode can dominate that part in a cell.", "known_error": "These weren't checked against measurements, and defect levels in a quenched cell's gap can inflate them. In 99 chalcogenide cells the electronic constant was a median 6% above that of a method in VASP, and the static one 9%.", "electronic_dielectric_constant": 8.84, "static_dielectric_constant": 16.6, "mean_born_charges_e": {"Sb": 2.77, "Se": -1.3}}, "run_times": ["r²SCAN+rVV10 relaxation, perturbation theory with a field and Allen–Feldman sums in our DFT code (100 atoms): 2,501 s on 16 vCPUs (Intel Xeon)."]}